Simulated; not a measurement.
{"formula": "YPd4Pt", "space_group": "C2/m", "property": "Bader charges", "method": {"name": "r²SCAN, with Bader's analysis of the density", "program": "our DFT code", "known_error": "In our tests on over 100 crystals, our DFT code's and VASP's mean charges of an element differed by 0.01 e in the median, and by about 0.3 e at most, in perchlorates, where our DFT code's match a calculation with all the electrons."}, "notes": ["Sites are numbered by element in the order of the structure's list, and are given only where an element's atoms differ by 0.05 e or more.", "A Bader charge is not an oxidation state: in a salt it's usually smaller, and in an alloy it also counts how the atoms share the space.", "Our own script averages the atoms' charges, and gives any maximum of the density on a bond between two like atoms of a non-metal or metalloid to those atoms.", "Electrons between the atoms, as in an electride, count as an atom's unless the density has a maximum there.", "The values leave out spin–orbit coupling."], "values": {"mean_charges_e": {"Y": 1.75, "Pd": -0.3, "Pt": -0.56}, "charges_of_unlike_sites_e": {"Pd1": -0.36, "Pd2": -0.24}, "mean_basin_volumes_Å3": {"Y": 12.8, "Pd": 16.8, "Pt": 19.1}}, "structure": {"cell": {"a": 4.931, "b": 8.674, "c": 4.874, "beta": 108.37}, "sites": [["Y", "2a", 0, 0, 0], ["Pd", "4g", 0, 0.3363, 0], ["Pd", "4h", 0, 0.1752, 0.5], ["Pt", "2d", 0, 0.5, 0.5]], "relaxed_in": "r²SCAN", "starting_structure": "a calculated one from the Alexandria database"}, "ground_state": {"method": "r²SCAN", "program": "our DFT code", "energy_above_hull_meV_per_atom": 30, "magnetic_order": "none"}, "run_times": {"this_property": ["Our DFT code, r²SCAN single point with Bader charges (6 atoms, 10×10×10 k-mesh): 39 s on 4 vCPUs (AMD EPYC)."]}}